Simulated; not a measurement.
{"formula": "La3CdAlS7", "space_group": "P6_3", "property": "Raman spectrum", "method": {"name": "harmonic modes at Γ, from force constants, Born charges and Raman tensors by perturbation theory in r²SCAN, with Placzek's formula for a powder's areas at 532 nm and 300 K, off resonance", "program": "The DFT code, with our own scripts for the modes, their symmetries and their areas", "known_error": "In our tests on 40 insulators, half of 110 measured Raman lines were met within 1.4%, and nine in ten within 7%; the line of largest area was the one that is measured strongest in 8 of 10 crystals (whose spectra we took from memory), and no efficiency was set against a measured one."}, "notes": ["Strongest means of largest area. Widths aren't calculated, and a narrow line may stand taller.", "Only a few kinds of bond are examined in naming a mode's motion, so it may also stretch others.", "Stability away from Γ wasn't calculated.", "The remaining notes are on the crystal's structure and ground state.", "The gap in r²SCAN is typically 20 to 30% too narrow, by our tests."], "caution": "Some of these results are doubtful; see the notes after them.", "values": {"lines_allowed_by_symmetry": 34, "strongest_line_cm-1": 272, "strongest_line_percent_of_area": 9, "strongest_line_efficiency_1e-9_per_cm_per_sr": 130, "total_efficiency_1e-9_per_cm_per_sr": 1600, "lines": [{"frequency_cm-1": 51, "symmetry": "A", "area_percent_of_strongest": 20, "kinetic_energy_and_motion": "La 78%, S 16%"}, {"frequency_cm-1": 66, "symmetry": "A", "area_percent_of_strongest": 76, "kinetic_energy_and_motion": "Cd 65%, La 24%"}, {"frequency_cm-1": 73, "symmetry": "E2", "area_percent_of_strongest": 2, "kinetic_energy_and_motion": "La 71%, Cd 22%"}, {"frequency_cm-1": 75, "symmetry": "E1", "area_percent_of_strongest": 3, "kinetic_energy_and_motion": "La 86%"}, {"frequency_cm-1": 76, "symmetry": "E2", "area_percent_of_strongest": 4, "kinetic_energy_and_motion": "La 52%, Cd 34%"}, {"frequency_cm-1": 81, "symmetry": "E1", "area_percent_of_strongest": 26, "kinetic_energy_and_motion": "La 51%, Cd 39%"}, {"frequency_cm-1": 91, "symmetry": "E2", "area_percent_of_strongest": "<1", "kinetic_energy_and_motion": "La 56%, Cd 35%"}, {"frequency_cm-1": 106, "symmetry": "E2", "area_percent_of_strongest": 16, "kinetic_energy_and_motion": "La 80%"}, {"frequency_cm-1": 113, "symmetry": "E1", "area_percent_of_strongest": 89, "kinetic_energy_and_motion": "La 45%, S 32%, Cd 17%"}, {"frequency_cm-1": 128, "symmetry": "A", "area_percent_of_strongest": 89, "kinetic_energy_and_motion": "S 72%; stretches Cd–S"}, {"frequency_cm-1": 137, "symmetry": "E1", "area_percent_of_strongest": 96, "kinetic_energy_and_motion": "S 62%, La 26%"}, {"frequency_cm-1": 145, "symmetry": "E2", "area_percent_of_strongest": 44, "kinetic_energy_and_motion": "S 56%, Al 27%, La 17%; shifts AlS₄ groups"}, {"frequency_cm-1": 150, "symmetry": "E1", "area_percent_of_strongest": 57, "kinetic_energy_and_motion": "S 71%, La 21%"}, {"frequency_cm-1": 153, "symmetry": "A", "area_percent_of_strongest": 67, "kinetic_energy_and_motion": "S 65%, La 27%; shifts AlS₄ groups"}, {"frequency_cm-1": 165, "symmetry": "A", "area_percent_of_strongest": 8, "kinetic_energy_and_motion": "La 85%"}, {"frequency_cm-1": 177, "symmetry": "E2", "area_percent_of_strongest": 54, "kinetic_energy_and_motion": "S 93%"}, {"frequency_cm-1": 188, "symmetry": "E2", "area_percent_of_strongest": 12, "kinetic_energy_and_motion": "S 92%"}, {"frequency_cm-1": 190, "symmetry": "A", "area_percent_of_strongest": 11, "kinetic_energy_and_motion": "S 88%"}, {"frequency_cm-1": 191, "symmetry": "E1", "area_percent_of_strongest": 25, "kinetic_energy_and_motion": "S 89%"}, {"frequency_cm-1": 202, "symmetry": "A", "area_percent_of_strongest": 1, "kinetic_energy_and_motion": "S 90%; turns AlS₄ groups"}, {"frequency_cm-1": 203, "symmetry": "E1", "area_percent_of_strongest": 29, "kinetic_energy_and_motion": "S 84%"}, {"frequency_cm-1": 211, "symmetry": "E2", "area_percent_of_strongest": 10, "kinetic_energy_and_motion": "S 92%"}, {"frequency_cm-1": 214, "symmetry": "E1", "area_percent_of_strongest": 81, "kinetic_energy_and_motion": "S 94%"}, {"frequency_cm-1": 216, "symmetry": "E2", "area_percent_of_strongest": 5, "kinetic_energy_and_motion": "S 96%"}, {"frequency_cm-1": 241, "symmetry": "E1", "area_percent_of_strongest": 22, "kinetic_energy_and_motion": "S 93%; stretches Cd–S"}, {"frequency_cm-1": 241, "symmetry": "E2", "area_percent_of_strongest": 8, "kinetic_energy_and_motion": "S 96%"}, {"frequency_cm-1": 257, "symmetry": "A", "area_percent_of_strongest": 38, "kinetic_energy_and_motion": "S 90%; bends AlS₄ groups"}, {"frequency_cm-1": 267, "symmetry": "E2", "area_percent_of_strongest": 31, "kinetic_energy_and_motion": "S 96%"}, {"frequency_cm-1": 272, "symmetry": "A", "area_percent_of_strongest": 100, "kinetic_energy_and_motion": "S 91%; stretches Cd–S"}, {"frequency_cm-1": 291, "symmetry": "E1", "area_percent_of_strongest": 20, "kinetic_energy_and_motion": "S 92%"}, {"frequency_cm-1": 346, "symmetry": "A", "area_percent_of_strongest": 96, "kinetic_energy_and_motion": "S 99%; stretches Al–S symmetrically"}, {"frequency_cm-1": 417, "symmetry": "E1", "area_percent_of_strongest": 5, "kinetic_energy_and_motion": "Al 59%, S 41%; stretches Al–S antisymmetrically"}, {"frequency_cm-1": 432, "symmetry": "E2", "area_percent_of_strongest": 10, "kinetic_energy_and_motion": "Al 59%, S 41%; stretches Al–S antisymmetrically"}, {"frequency_cm-1": 459, "symmetry": "A", "area_percent_of_strongest": 12, "kinetic_energy_and_motion": "Al 62%, S 38%; stretches Al–S antisymmetrically"}], "optical_modes_by_where_symmetry_allows_them": {"Raman": "12E2", "Raman and infrared": "11A + 11E1", "neither Raman nor infrared": "12B"}, "mean_electronic_permittivity": 6.35}, "structure": {"cell": {"a": 10.26, "c": 6.2}, "sites": [["La", "6c", 0.1405, 0.3775, 0], ["Cd", "2a", 0, 0, 0.2839], ["Al", "2b", "1/3", "2/3", 0.4206], ["S", "2b", "1/3", "2/3", 0.7811], ["S", "6c", 0.095, 0.2481, 0.5484], ["S", "6c", 0.1037, 0.5825, 0.273]], "relaxed_in": "r²SCAN", "starting_structure": "a calculated one from the Materials Project"}, "ground_state": {"method": "r²SCAN", "program": "dft", "energy_above_hull_meV_per_atom": 10, "magnetic_order": "none"}, "notes_on_the_results": {"notes": ["The line at 137 cm⁻¹ is 96% as strong as the strongest, so a small error could make them change places.", "In the vibration at 272 cm⁻¹, with the largest move of an atom taken as 0.1 Å, the first-order changes of length include +0.08 to +0.09 Å for Cd–S (2.66 to 2.76 Å long, and changing most at 2.66) and −0.07 to +0.07 Å for La–S (2.87 to 3.07 Å long, and changing most at 2.87).", "For the three strongest lines, the sites with at least 15% of the kinetic energy are: S2 (57%) and S3 (28%) in the A line at 272 cm⁻¹; S2 (35%), S3 (26%) and La (26%) in the E1 line at 137 cm⁻¹; S3 (71%) and S1 (28%) in the A line at 346 cm⁻¹. An element's sites are numbered in the structure's order.", "With a least direct gap of only 2.83 eV in r²SCAN, the Raman strengths are rough, and in our test a gap of 1.2 eV gave ZnO the wrong strongest line. They grow fast as a gap narrows, so any error in the gap shows in them, and a laser of 2.33 eV that is near the real gap, or above it, gives other strengths, by resonance.", "Polar modes are given at their transverse frequencies, with only the Raman area that is scattered within about 15 cm⁻¹ of those. Their longitudinal and oblique waves scatter at other frequencies, up to 480 cm⁻¹, and are left out of the lines, the total and the shares."]}, "run_times": {"this_property": ["r²SCAN DFPT Γ-point phonons, permittivity and Born charges with their ground state (24 atoms, 45 k-points, further k-points of its own for the field's response): 2.6 min on 16 vCPUs (Intel Xeon).", "r²SCAN DFPT Raman tensors and χ⁽²⁾ with their ground state (24 atoms, 36 k-points, further k-points of its own for the field's response): 7.5 min on 16 vCPUs (Intel Xeon).", "Together these used 2.7 vCPU-hours."]}}